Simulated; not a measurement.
{"formula": "Sc3Te4", "space_group": "Cmmm", "property": "relaxed structure and formation energy", "method": {"name": "r²SCAN+rVV10", "program": "dft", "known_error": "On compounds with a large volume per atom in our tests, it missed measured formation enthalpies by 0.06 eV per atom and volumes by 1.7% on average. Its competing phases and elements may have used any of our builds. Put on one zero, their energies agreed within 0.13 meV per atom in nine of ten, but about one magnetic run in fifty ended in another state."}, "notes": ["A learned potential took the relaxation's first steps, and DFT finished it. No distortion of lower symmetry was looked for, except any that an order of spins or orbitals brings, so the crystal may be unstable against one.", "The values with spin–orbit coupling rest on a further run, with no atom moved. All the others leave it out.", "The hull is built from a list of measured and predicted phases of these elements, in the same method. Most of those were relaxed by a learned potential and then loosely by DFT, which in a few left the potential's cell as it was.", "In our tests the cohesive energies of 22 transition metals missed by 0.4 eV per atom on average, and a compound carries its elements' errors in proportion.", "The states at the Fermi level are averaged over about 0.1 eV.", "A label such as Sc1 counts that element's sites, in the structure's order.", "The formation energy is relative to hcp Sc (ferromagnetic in r²SCAN+rVV10, unlike the real metal; the moments lower that metal by about 40 meV per Sc atom) and trigonal Te."], "structure": {"cell": {"a": 8.321, "b": 11.494, "c": 4.108}, "sites": [["Sc", "2a", 0, 0, 0], ["Sc", "4f", 0.25, 0.25, 0.5], ["Te", "4h", 0.251, 0, 0.5], ["Te", "4i", 0, 0.257, 0]], "relaxed_in": "r²SCAN+rVV10", "before_relaxation": {"source": "a calculated one from the Alexandria database", "space_group": "Cmmm", "cell": {"a": 8.376, "b": 11.543, "c": 4.127}, "sites": [["Sc", "2a", 0, 0, 0], ["Sc", "4f", 0.25, 0.25, 0.5], ["Te", "4h", 0.2505, 0, 0.5], ["Te", "4i", 0, 0.2576, 0]]}}, "values": {"formation_energy_eV_per_atom": -1.437, "energy_above_hull_meV_per_atom": 19, "cohesive_energy_eV_per_atom": 4.67, "band_gap_eV": 0.0, "states_at_fermi_level_per_eV_per_atom": 0.34, "unenhanced_sommerfeld_coefficient_mJ_per_K2_per_mol_of_atoms": 0.8, "density_g_per_cm3": 5.45, "volume_Å3_per_atom": 28.06, "magnetic_order": "none", "formation_energy_with_spin_orbit_eV_per_atom": -1.427, "band_gap_with_spin_orbit_eV": 0.0, "states_at_fermi_level_with_spin_orbit_per_eV_per_atom": 0.34, "dimensions_of_bonding": 3, "is_polar": false, "nearest_neighbours_Å": {"Sc–Te": 2.87}, "neighbours": {"Sc1": "6 Te (4 at 2.93 and 2 at 2.95 Å) [ScTe₆ octahedron]", "Sc2": "6 Te (2 at 2.87 and 4 at 2.92 Å) [ScTe₆ octahedron]", "Te1": "4 Sc (2 at 2.87 and 2 at 2.93 Å)", "Te2": "5 Sc (4 at 2.92 and 1 at 2.95 Å)"}, "lowest_mixture_of_other_formulas": [{"formula": "Sc5Te6", "space_group": "P-3m1", "share_of_atoms": 0.524, "formation_energy_eV_per_atom": -1.443, "structure_is_by_analogy": true}, {"formula": "Sc2Te3", "space_group": "Fddd", "share_of_atoms": 0.476, "formation_energy_eV_per_atom": -1.442, "structure_is_from": "the Materials Project"}], "energy_above_that_mixture_meV_per_atom": 6}, "notes_on_the_results": {"notes": ["Through its 6 Te, Sc1 shares edges with 10 Sc. Through its 6 Te, Sc2 shares edges with 8 Sc, and corners with 6 Sc (Sc–Te–Sc 177 to 180°).", "The crystal lies 19 meV per atom above another structure of this formula, one built by analogy with a form of Y₃Te₄, in space group Pbam. That structure has a formation energy of −1.455 eV per atom and 28.5 Å³ per atom, and is listed with 14 atoms in its primitive cell. On its own mesh of k-points, that structure's gap is zero in r²SCAN+rVV10.", "No lower state came from starting with parallel or opposed spins."]}, "run_times": {"relaxation_and_ground_state": ["The learned potential PET-MAD, first guess at the structure, which DFT may not use (7 atoms): 12 s on 4 vCPUs (AMD EPYC).", "r²SCAN+rVV10 single point, 7 runs (7 atoms): from 13 s (180 k-points, light settings) to 25 s (432 k-points) on 4 vCPUs (AMD EPYC), summing to 2.0 min.", "r²SCAN+rVV10 single point, 5 runs (spin-polarised, light settings): from 8 s (7 atoms, 180 k-points) to 14 s (14 atoms, 108 k-points) on 16 vCPUs (AMD EPYC), summing to 59 s.", "r²SCAN+rVV10 relaxation (7 atoms, 224 k-points, 5 steps): 11 s on 16 vCPUs (AMD EPYC).", "r²SCAN+rVV10 single point with band energies (7 atoms, 240 k-points, bands at 185 k-points): 10 s on 16 vCPUs (AMD EPYC).", "r²SCAN+rVV10 single point with density of states (7 atoms, 96 k-points, 768-point k-mesh for the density of states): 6 s on 16 vCPUs (AMD EPYC).", "r²SCAN+rVV10+SOC single point with density of states (7 atoms, 96 k-points, 768-point k-mesh for the density of states): 15 s on 16 vCPUs (AMD EPYC).", "Together these used 36 vCPU-minutes."]}}